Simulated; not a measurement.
{"formula": "Cs2NaFe(CN)6", "space_group": "P2_1/c", "property": "orbital make-up of the electronic states", "method": {"name": "r²SCAN, with Löwdin's projections of the states", "program": "our DFT code", "known_error": "In our tests on 61 crystals, our DFT code and VASP agreed within 0.05 eV on a centre and 1 point on a share nine times in ten, but another choice of orbitals often changes a share by 10 to 60% of itself, and typically moves a centre by 0.1 eV, or by 0.3 for an early metal's d and 0.7 for a metal's p."}, "notes": ["Our DFT code projects the states on free atoms' orbitals, made orthogonal by Löwdin's method, and our own script averages over energy, so counts and shares are approximate.", "A shell's centre is the mean energy of the middle 80% of its filled states, over all its element's atoms, and its marks are the means around their 10% and 90% points. Its count includes its share of the bonds, so a formally empty shell has one too.", "What a shell has below the lowest energy that is counted, as in the 2s bands of N, O and F, is left out, so its count can be short.", "Energies are from the valence-band top, and states are counted down to −12 eV, or −17 for Cs 5p. A shell may have gaps between its marks, so its centre is a mean and needn't be a level. Weight in a distant band can pull a mark far out, and the centre too.", "The shares of the highest filled and the lowest empty state are means over any states that are degenerate with them. Those within 0.3 eV can differ, since a flatter band nearby can outweigh that state.", "The rest of the states lies in shells that aren't named, such as most elements' outer s, or in no orbital, as between the atoms. Most metals' empty p shells aren't projected on, so their neighbours' counts and shares take in part of that weight.", "The empty d shell of Cs isn't projected on, so the other atoms' shares take in part of that weight.", "These states are calculated without spin–orbit coupling, which would split Cs 5p.", "The remaining notes are on the crystal's structure and ground state.", "r²SCAN can choose the wrong magnetic order, or give one to a crystal that really has none."], "caution": "The crystal's structure or ground state is in some doubt; see the notes after the results.", "values": {"filled_shells": {"Cs 5p": {"electrons_per_atom": 6.0, "centre_eV": -6.92, "lower_mark_eV": -7.0, "upper_mark_eV": -6.5}, "Fe 3d": {"electrons_per_atom": 6.6, "centre_eV": -2.21, "lower_mark_eV": -5.6, "upper_mark_eV": -0.1}, "C 2p": {"electrons_per_atom": 2.5, "centre_eV": -3.42, "lower_mark_eV": -6.4, "upper_mark_eV": -1.9}, "N 2p": {"electrons_per_atom": 3.6, "centre_eV": -2.74, "lower_mark_eV": -4.6, "upper_mark_eV": -1.6}}, "shares_within_0.3_eV_of_the_valence_band_top_percent": {"Fe 3d": 74, "N 2p": 24, "C 2p": 1, "the rest": 1}, "shares_within_0.3_eV_of_the_conduction_band_bottom_percent": {"Fe 3d": 74, "N 2p": 24, "C 2p": 1, "the rest": 1}, "shares_of_the_highest_filled_state_percent": {"Fe 3d": 74, "N 2p": 25, "C 2p": 1, "the rest": 1}, "shares_of_the_lowest_empty_state_percent": {"Fe 3d": 73, "N 2p": 24, "C 2p": 1, "the rest": 1}, "other_spins_edge_below_the_valence_band_top_eV": 0.6, "other_spins_edge_above_the_conduction_band_bottom_eV": 3.21, "top_and_bottom_have_opposite_spins": false}, "structure": {"cell": {"a": 7.385, "b": 7.834, "c": 13.051, "beta": 123.8}, "sites": [["Cs", "4e", 0.2318, 0.0577, 0.7497], ["Na", "2a", 0, 0, 0], ["Fe", "2d", 0.5, 0, 0.5], ["C", "4e", 0.2699, 0.1429, 0.4767], ["C", "4e", 0.3349, 0.703, 0.9736], ["C", "4e", 0.369, 0.0083, 0.326], ["N", "4e", 0.1293, 0.2296, 0.4621], ["N", "4e", 0.2339, 0.6739, 0.4574], ["N", "4e", 0.2914, 0.0164, 0.2204]], "relaxed_in": "r²SCAN", "starting_structure": "a calculated one from the Materials Cloud three-dimensional crystals database, as copied in the data set Massive Atomic Diversity"}, "ground_state": {"method": "r²SCAN", "program": "our DFT code", "energy_above_hull_meV_per_atom": 95, "magnetic_order": "ferromagnetic", "kind_of_order_is_decided_in_this_method": false}, "notes_on_the_results": {"notes": ["The highest energy at which Cs 5p holds most of the states is −6.82 eV, and the next band begins 0.90 eV above that.", "The remaining notes are on the crystal's structure and ground state.", "The crystal's relaxation began in space group P4/mnc with 32 atoms in the primitive cell, and didn't keep that symmetry.", "The magnetic order is undecided, since the lowest states are too close to rank with confidence. The spins lie 7.6 Å or more apart and hardly couple, so they would be paramagnetic at all but the lowest temperatures.", "Without a U, the gap in r²SCAN of a compound with moments on an open d shell can be several times too narrow."]}, "run_times": {"this_property": ["Our DFT code, r²SCAN single point with density of states (128 atoms, 36 k-points, 105-point k-mesh for the density of states, spin-polarised): 29 min on 32 vCPUs (AMD EPYC)."]}}